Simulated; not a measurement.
{"formula": "Sr2SnAs2", "space_group": "P4/mbm", "property": "electric field gradients and quadrupole couplings", "method": {"name": "r²SCAN+rVV10", "program": "dft", "known_error": "In our tests on 74 crystals, 83 quadrupole couplings of various elements lay typically 10% from the measured ones, and within 25% four times in five, though small ones can be far off."}, "notes": ["The gradients are for atoms at rest. Vzz is the tensor's principal value of largest size. A coupling is the size of eQVzz/h, for the isotope's tabulated quadrupole moment Q (Stone, IAEA, INDC(NDS)-0833, 2021).", "Spin–orbit coupling is left out, which can move the gradients at and beside Sn. In our tests it moved some heavy elements' by next to nothing, and Bi's in Bi₂Se₃ by over half."], "caution": "Some of these results are doubtful; see the notes after them.", "structure": {"cell": {"a": 7.833, "c": 4.471}, "sites": [["Sr", "4g", 0.1778, 0.6778, 0], ["Sn", "2b", 0, 0, 0.5], ["As", "4h", 0.3811, 0.8811, 0.5]], "relaxed_in": "r²SCAN+rVV10", "starting_structure": "a calculated one from the Alexandria database"}, "values": {"sites": {"Sr": {"Vzz_1e21_V_per_m2": 2.39, "asymmetry": 0.15, "isotope": "87Sr", "quadrupole_coupling_size_MHz": 17.6, "highest_NQR_line_MHz": 2.93}, "Sn": {"Vzz_1e21_V_per_m2": -26.4, "asymmetry": 0.0}, "As": {"Vzz_1e21_V_per_m2": -23.1, "asymmetry": 0.72, "Vzz_axis": "along c", "isotope": "75As", "quadrupole_coupling_size_MHz": 174, "highest_NQR_line_MHz": 93.9}}}, "ground_state": {"method": "r²SCAN+rVV10", "program": "dft", "energy_above_hull_meV_per_atom": 133, "magnetic_order": "none"}, "notes_on_the_results": {"notes": ["By Löwdin's projections, As's p orbital along the axis of Vzz holds 1.43 electrons, and the two across it 1.10 each on average. These counts move charge from anions to cations, so they compare only between sites with like neighbours, and to about 0.03 electron. In our tests such counts followed large changes of a gradient, but not always those of about 10%.", "At Sr and Sn, a coarser mesh of k-points may change the gradient by up to a quarter, or by 0.04 × 10²¹ V/m² where it is small."]}, "run_times": {"this_property": ["r²SCAN+rVV10 single point with electric field gradients, 2 runs (10 atoms): 10 s (686 k-points) and 11 s (1,458 k-points) on 16 vCPUs (AMD EPYC).", "r²SCAN+rVV10 single point (10 atoms, 350 k-points): 60 s on 4 vCPUs (Intel Xeon).", "Together these used 9.6 vCPU-minutes."]}}